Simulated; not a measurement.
{"formula": "NbNiSn", "space_group": "F-43m", "property": "optical response and colour of a metal", "method": {"name": "r²SCAN", "program": "dft", "known_error": "In our tests on 21 metals, its reflectance near 633 nm missed the measured one by 4 percentage points in the median, but by 19 to 28 in copper, TiN and AuAl₂, and in an earlier test by 38 in VN."}, "notes": ["The spectrum is that of independent particles, without local fields or spin–orbit coupling. The free electrons' damping isn't calculated, but taken as 0.1 eV. The transitions between bands are smeared by 0.1 eV, and their lifetimes, which would smooth peaks and dips, are left out.", "A reflectance is a flat surface's at normal incidence, and the colour is that of its mirror reflection in daylight. They and ε are means over polarisations. The film is free-standing and has that mean ε, and the sunlight is AM1.5G. The sphere is far smaller than the wavelength, and a value for a range is a mean over photon energy.", "The lowest plasmon is taken as the first energy at which ε₁ rises through zero with an ε₂ under 2, or under 5 if that zero is sharp. The strongest peak of energy loss can lie far higher. Over 8 eV ε₁ often grazes zero, so the plasmon can be many eV wide, and another zero could have counted. Its energy hasn't been tested against measurement."], "caution": "The crystal's structure or ground state is in some doubt; see the notes after the results.", "structure": {"cell": {"a": 5.974}, "sites": [["Nb", "4a", 0, 0, 0], ["Ni", "4c", 0.25, 0.25, 0.25], ["Sn", "4b", 0.5, 0.5, 0.5]], "relaxed_in": "r²SCAN", "starting_structure": "a calculated one from the Open Quantum Materials Database"}, "values": {"unscreened_plasma_energy_of_free_electrons_eV": 3.44, "lowest_plasmon_eV": 16.19, "interband_onset_eV": null, "reflectance_percent": {"450 nm": 55, "550 nm": 61, "633 nm": 53, "650 nm": 51}, "permittivity_at_633_nm": {"ε1": 36, "ε2": 13}, "interband_ε2": {"0.5 eV": 15, "0.75 eV": 12, "1 eV": 6.6, "1.25 eV": 4.8, "1.5 eV": 4.0, "2 eV": 17, "3 eV": 18, "5 eV": 8.8}, "colour_CIELAB": {"L*": 82, "a*": -7, "b*": 2, "C*": 8}, "sunlight_absorbed_by_an_opaque_piece_percent": 52, "daylight_through_a_10_nm_film_percent": 10, "absorption_of_a_small_sphere_in_water_um2_per_um3": {"400 to 700 nm": 8.0, "700 to 1350 nm": 3.0}, "mean_interband_ε2_from_800_to_2500_nm": 8.1}, "ground_state": {"method": "r²SCAN", "program": "dft", "energy_above_hull_meV_per_atom": 97, "magnetic_order": "none"}, "notes_on_the_results": {"notes": ["The mean ε₁ first rises through zero at 0.84 eV, but with an ε₂ of 12 that is too damped to count as a plasmon. The lowest zero that is sharp, or has little loss, is the plasmon at 16.19 eV.", "Up to 8 eV, the mean ε₂ of the transitions between bands has local peaks of 47 at 2.4 eV, 19 at 4.1 eV and 13 at 5.6 eV. It is already over 1 at 0.3 eV, the lowest energy that is looked at, so no onset is given. A clear window, in which it stays under 1 just above the plasmon, is looked for only where the plasmon lies under 5 eV.", "Between 0.5 and 5 eV, a small sphere of it in water absorbs with its most prominent peak at 0.92 eV, where its cross-section for each volume is 7.6 μm² per μm³ and ε is 2.0 + 9.8i. By 5 eV that cross-section has risen further, to 59. The sphere's plasmon needs ε₁ near −3.5 and a small ε₂.", "The remaining notes are on the crystal's structure and ground state.", "Learned potentials relaxed some other structures of this formula and put them higher, and DFT didn't calculate them, so one may still be lower."]}, "run_times": {"this_property": ["r²SCAN single point with independent-particle optics (3 atoms, 10×10×10 k-mesh, 51 bands, k·p interpolation between the k-points): 20 s on 4 vCPUs (AMD EPYC)."]}}